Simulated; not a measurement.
{"formula": "CaLaAuSn", "space_group": "F-43m", "property": "Bader charges", "method": {"name": "r²SCAN, with Bader's analysis of the density", "program": "our DFT code", "known_error": "In our tests on over 100 crystals, our DFT code's and VASP's mean charges of an element differed by 0.01 e in the median, and by about 0.3 e at most, in perchlorates, where our DFT code's match a calculation with all the electrons."}, "notes": ["A Bader charge is not an oxidation state: in a salt it's usually smaller, and in an alloy it also counts how the atoms share the space.", "Our own script averages the atoms' charges, and gives any maximum of the density on a bond between two like atoms of a non-metal or metalloid to those atoms.", "Electrons between the atoms, as in an electride, count as an atom's unless the density has a maximum there.", "The values leave out spin–orbit coupling."], "caution": "The crystal's structure or ground state is in some doubt; see the notes after the results.", "structure": {"cell": {"a": 7.637}, "sites": [["Ca", "4a", 0, 0, 0], ["La", "4b", 0.5, 0.5, 0.5], ["Au", "4c", 0.25, 0.25, 0.25], ["Sn", "4d", 0.75, 0.75, 0.75]], "relaxed_in": "r²SCAN", "starting_structure": "a calculated one from the Alexandria database"}, "values": {"mean_charges_e": {"Ca": 1.38, "La": 1.46, "Au": -1.31, "Sn": -1.54}, "mean_basin_volumes_Å3": {"Ca": 14.8, "La": 23.9, "Au": 33.7, "Sn": 38.9}}, "ground_state": {"method": "r²SCAN", "program": "our DFT code", "energy_above_hull_meV_per_atom": 37, "magnetic_order": "none"}, "notes_on_the_results": {"notes": ["The remaining notes are on the crystal's structure and ground state.", "The ground state's bands, in r²SCAN, touch or overlap only slightly, and that functional can close a real gap."]}, "run_times": {"this_property": ["Our DFT code, r²SCAN single point with Bader charges (4 atoms, 2,000 k-points): 20 s on 4 vCPUs (Intel Xeon)."]}}